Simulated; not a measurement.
{"formula": "TiFeCo2Ir2Ga2", "space_group": "P-4m2", "property": "relaxed structure and formation energy", "method": {"name": "r²SCAN", "program": "dft", "known_error": "On magnetic metals in our tests, it missed measured formation enthalpies by 0.08 eV per atom and volumes by 2% on average. Its competing phases and elements may have used any of our builds. Put on one zero, their energies agreed within 0.13 meV per atom in nine of ten, but about one magnetic run in fifty ended in another state."}, "notes": ["A learned potential took the relaxation's first steps, and DFT finished it. No distortion of lower symmetry was looked for, except any that an order of spins or orbitals brings, so the crystal may be unstable against one.", "The values with spin–orbit coupling rest on a further run, with no atom moved and the spins started along c. All the others leave it out.", "The hull is built from a list of measured and predicted phases of these elements, in the same method. Most of those were relaxed by a learned potential and then loosely by DFT, which in a few left the potential's cell as it was.", "In our tests the cohesive energies of 22 transition metals missed by 0.4 eV per atom on average, and a compound carries its elements' errors in proportion.", "The states at the Fermi level are averaged over about 0.1 eV.", "A label such as Ga1 counts that element's sites, in the structure's order.", "Our list of phases has no other structure of this formula, so none was compared.", "r²SCAN puts the magnetic metals Cr, Fe and Co too low in energy beside many of their compounds, so one that has been made can seem unstable, most of all where that element is among its competing phases. In our tests, the formation energies of CoSb, Co₂P, Zr₂Co, HfCo₂, FeGe, FeSi and Cr₃Si lay about 0.1 to 0.2 eV per atom above measured ones, but those of Pt's alloys with Cr or Fe (CrPt₃, FePt, FePt₃ and Fe₃Pt) lay about as far below.", "r²SCAN can give a metal moments that are too large, or that the real one lacks, and can choose the wrong order."], "structure": {"cell": {"a": 4.215, "c": 5.927}, "sites": [["Ti", "1a", 0, 0, 0], ["Fe", "1c", 0.5, 0.5, 0.5], ["Co", "2g", 0, 0.5, 0.2618], ["Ir", "2g", 0, 0.5, 0.7491], ["Ga", "1b", 0.5, 0.5, 0], ["Ga", "1d", 0, 0, 0.5]], "relaxed_in": "r²SCAN", "before_relaxation": {"source": "a calculated one from the Open Quantum Materials Database", "space_group": "P-4m2", "cell": {"a": 4.243, "c": 5.934}, "sites": [["Ti", "1a", 0, 0, 0], ["Fe", "1c", 0.5, 0.5, 0.5], ["Co", "2g", 0, 0.5, 0.2627], ["Ir", "2g", 0, 0.5, 0.7506], ["Ga", "1b", 0.5, 0.5, 0], ["Ga", "1d", 0, 0, 0.5]]}}, "values": {"formation_energy_eV_per_atom": -0.538, "energy_above_hull_meV_per_atom": 25, "cohesive_energy_eV_per_atom": 5.38, "band_gap_eV": 0.0, "states_at_fermi_level_per_eV_per_atom": 0.18, "unenhanced_sommerfeld_coefficient_mJ_per_K2_per_mol_of_atoms": 0.43, "density_g_per_cm3": 11.75, "volume_Å3_per_atom": 13.16, "magnetic_order": "ferromagnetic", "kind_of_order_is_decided_in_this_method": true, "net_moment_μB_per_formula_unit": 6.0, "formation_energy_with_spin_orbit_eV_per_atom": -0.529, "band_gap_with_spin_orbit_eV": 0.0, "states_at_fermi_level_with_spin_orbit_per_eV_per_atom": 0.19, "dimensions_of_bonding": 3, "is_polar": false, "nearest_neighbours_Å": {"Co–Ga": 2.54, "Fe–Co": 2.54, "Fe–Ir": 2.57, "Ir–Ga": 2.57, "Ti–Ir": 2.58}, "neighbours": {"Ti": "4 Ir at 2.58 Å, 4 Co at 2.62 Å and 6 Ga (2 at 2.96 and 4 at 2.98 Å)", "Fe": "4 Co at 2.54 Å, 4 Ir at 2.57 Å and 6 Ga (2 at 2.96 and 4 at 2.98 Å)", "Co": "2 Fe at 2.54 Å, 4 Ga (2 at 2.54 and 2 at 2.62 Å), 2 Ti at 2.62 Å and 6 Ir (1 at 2.89, 4 at 2.98 and 1 at 3.04 Å)", "Ir": "2 Fe at 2.57 Å, 4 Ga (2 at 2.57 and 2 at 2.58 Å), 2 Ti at 2.58 Å and 6 Co (1 at 2.89, 4 at 2.98 and 1 at 3.04 Å)", "Ga1": "4 Ir at 2.58 Å, 4 Co at 2.62 Å, 2 Fe at 2.96 Å and 4 Ti at 2.98 Å", "Ga2": "4 Co at 2.54 Å, 4 Ir at 2.57 Å, 2 Ti at 2.96 Å and 4 Fe at 2.98 Å"}, "lowest_mixture_of_other_formulas": [{"formula": "Co2FeGa", "space_group": "Fm-3m", "share_of_atoms": 0.5, "formation_energy_eV_per_atom": -0.252, "structure_is_from": "the Materials Project"}, {"formula": "Ir2TiGa", "space_group": "I4/mmm", "share_of_atoms": 0.5, "formation_energy_eV_per_atom": -0.874, "structure_is_from": "OQMD"}], "energy_above_that_mixture_meV_per_atom": 25}, "notes_on_the_results": {"notes": ["The formation energy is relative to ω-Ti (lower in r²SCAN than its usual form), ferromagnetic bcc Fe, ferromagnetic fcc Co (lower in r²SCAN than its usual form), fcc Ir and α-Ga."]}, "run_times": {"relaxation_and_ground_state": ["The learned potential PET-OMat, first guess at the structure, which DFT may not use (8 atoms): 9 s on 4 vCPUs (AMD EPYC).", "r²SCAN single point, 12 runs: from 9 s (8 atoms, 96 k-points, spin-polarised) to 41 s (8 atoms, 810 k-points, spin-polarised) on 4 vCPUs (AMD EPYC), summing to 4.1 min.", "r²SCAN single point, 6 runs (spin-polarised): from 13 s (16 atoms, 144 k-points, light settings) to 32 s (32 atoms, 90 k-points, light settings) on 16 vCPUs (AMD EPYC), summing to 2.2 min.", "r²SCAN relaxation, 3 runs (spin-polarised): from 16 s (8 atoms, 392 k-points, 5 steps) to 46 s (16 atoms, 200 k-points, 6 steps) on 16 vCPUs (AMD EPYC), summing to 97 s.", "r²SCAN single point with band energies (8 atoms, 864 k-points, bands at 207 k-points, spin-polarised): 26 s on 16 vCPUs (AMD EPYC).", "r²SCAN single point with band energies (8 atoms, 864 k-points, bands at 15 k-points, spin-polarised): 33 s on 4 vCPUs (AMD EPYC).", "r²SCAN single point with density of states (8 atoms, 245 k-points, 1,960-point k-mesh for the density of states, spin-polarised): 18 s on 16 vCPUs (AMD EPYC).", "r²SCAN+SOC single point with density of states (8 atoms, 245 k-points, 1,960-point k-mesh for the density of states): 39 s on 16 vCPUs (AMD EPYC).", "Together these used 1.7 vCPU-hours."]}}